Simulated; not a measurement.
{"formula": "Mg8Au2Ga3", "space_group": "Cmmm", "property": "relaxed structure and formation energy", "method": {"name": "r²SCAN", "program": "our DFT code", "known_error": "On alloys and other crystals with few anions or none in our tests, it missed measured formation enthalpies by 0.05 eV per atom and volumes by 1.5% on average. Its competing phases and elements may have used any of our builds. Put on one zero, their energies agreed within 0.13 meV per atom in nine of ten, but about one magnetic run in fifty ended in another state."}, "notes": ["A learned potential took the relaxation's first steps, and DFT finished it. No distortion of lower symmetry was looked for, except any that an order of spins or orbitals brings, so the crystal may be unstable against one.", "The values with spin–orbit coupling rest on a further run, with no atom moved. All the others leave it out. In our tests on six compounds, our DFT code and VASP differed by 0.01 eV per atom on average in the coupling's effect on the formation energy.", "The hull is built from a list of measured and predicted phases of these elements, in the same method. Most of those were relaxed by a learned potential and then loosely by DFT, which in a few left the potential's cell as it was.", "In our tests the cohesive energies of 22 transition metals missed by 0.4 eV per atom on average, and a compound carries its elements' errors in proportion.", "The states at the Fermi level are averaged over about 0.1 eV.", "A label such as Mg1 counts that element's sites, in the structure's order.", "The formation energy is relative to hcp Mg, fcc Au and α-Ga.", "Our list of phases has no other structure of this formula, so none was compared."], "values": {"formation_energy_eV_per_atom": -0.275, "energy_above_hull_meV_per_atom": 57, "cohesive_energy_eV_per_atom": 2.51, "band_gap_eV": 0.0, "states_at_fermi_level_per_eV_per_atom": 0.33, "unenhanced_sommerfeld_coefficient_mJ_per_K2_per_mol_of_atoms": 0.78, "density_g_per_cm3": 4.89, "volume_Å3_per_atom": 20.85, "magnetic_order": "none", "formation_energy_with_spin_orbit_eV_per_atom": -0.285, "band_gap_with_spin_orbit_eV": 0.0, "states_at_fermi_level_with_spin_orbit_per_eV_per_atom": 0.33, "dimensions_of_bonding": 3, "is_polar": false, "nearest_neighbours_Å": {"Mg–Au": 2.72, "Mg–Ga": 2.83}, "neighbours": {"Mg1": "2 Au at 2.79 Å, 2 Ga at 2.83 Å and 6 Mg (1 at 3.11, 4 at 3.17 and 1 at 3.36 Å)", "Mg2": "2 Au at 2.73 Å, 4 Ga at 2.87 Å and 5 Mg (1 at 3.11 and 4 at 3.27 Å)", "Mg3": "2 Au at 2.72 and 2.81 Å, 3 Ga (2 at 2.84 and 1 at 2.90 Å) and 6 Mg at 3.13 to 3.40 Å", "Au": "8 Mg at 2.72 to 2.81 Å and 1 Ga at 3.24 Å", "Ga1": "8 Mg (4 at 2.87 and 4 at 2.90 Å), 4 Ga at 3.23 Å and 2 Au at 3.24 Å", "Ga2": "8 Mg (2 at 2.83, 4 at 2.84 and 2 at 2.87 Å) and 2 Ga at 3.23 Å"}, "lowest_mixture_of_other_formulas": [{"formula": "MgGa", "space_group": "Cmcm", "share_of_atoms": 0.462, "formation_energy_eV_per_atom": -0.173, "structure_is_by_analogy": true}, {"formula": "Mg3Au", "space_group": "P-3c1", "share_of_atoms": 0.308, "formation_energy_eV_per_atom": -0.434, "structure_is_from": "the Materials Project"}, {"formula": "Mg2Au", "space_group": "Pnma", "share_of_atoms": 0.231, "formation_energy_eV_per_atom": -0.512}], "energy_above_that_mixture_meV_per_atom": 57}, "structure": {"cell": {"a": 9.11, "b": 13.06, "c": 4.556}, "sites": [["Mg", "4i", 0, 0.1288, 0], ["Mg", "4i", 0, 0.3668, 0], ["Mg", "8q", 0.2577, 0.3697, 0.5], ["Au", "4j", 0, 0.2519, 0.5], ["Ga", "2c", 0.5, 0, 0.5], ["Ga", "4g", 0.2493, 0, 0]], "relaxed_in": "r²SCAN", "before_relaxation": {"source": "a calculated one from the Alexandria database", "space_group": "Cmmm", "cell": {"a": 9.206, "b": 13.69, "c": 4.434}, "sites": [["Mg", "4i", 0, 0.1197, 0], ["Mg", "4i", 0, 0.3587, 0], ["Mg", "8q", 0.2495, 0.365, 0.5], ["Au", "4j", 0, 0.2428, 0.5], ["Ga", "2c", 0.5, 0, 0.5], ["Ga", "4g", 0.2616, 0, 0]]}}, "notes_on_the_results": {"notes": ["No moments survive from a start with parallel spins."]}, "run_times": {"relaxation_and_ground_state": ["The learned potential PET-MAD, first guess at the structure, which DFT may not use (13 atoms): 9 s on 4 vCPUs (Intel Xeon).", "Our DFT code, r²SCAN single point, 3 runs (13 atoms): from 10 s (120 k-points, light settings) to 18 s (120 k-points, spin-polarised, light settings) on 4 vCPUs (AMD EPYC), summing to 42 s.", "Our DFT code, r²SCAN single point (13 atoms, 336 k-points): 11 s on 16 vCPUs (AMD EPYC).", "Our DFT code, r²SCAN relaxation (13 atoms, 128 k-points, 4 steps): 11 s on 16 vCPUs (AMD EPYC).", "Our DFT code, r²SCAN single point with band energies (13 atoms, 180 k-points, bands at 156 k-points): 15 s on 16 vCPUs (AMD EPYC).", "Our DFT code, r²SCAN single point with density of states (13 atoms, 105 k-points, 840-point k-mesh for the density of states): 11 s on 16 vCPUs (AMD EPYC).", "Our DFT code, r²SCAN+SOC single point with density of states (13 atoms, 105 k-points, 840-point k-mesh for the density of states): 43 s on 16 vCPUs (AMD EPYC).", "Together these used 28 vCPU-minutes."]}}